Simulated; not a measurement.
{"formula": "SrPt4Zn8", "space_group": "I4/mmm", "property": "relaxed structure and formation energy", "method": {"name": "r²SCAN", "program": "our DFT code", "known_error": "On alloys and other crystals with few anions or none in our tests, it missed measured formation enthalpies by 0.05 eV per atom and volumes by 1.5% on average. Its competing phases and elements may have used any of our builds. Put on one zero, their energies agreed within 0.13 meV per atom in nine of ten, but about one magnetic run in fifty ended in another state."}, "notes": ["A learned potential took the relaxation's first steps, and DFT finished it. No distortion of lower symmetry was looked for, except any that an order of spins or orbitals brings, so the crystal may be unstable against one.", "The values with spin–orbit coupling rest on a further run, with no atom moved. All the others leave it out. In our tests on six compounds, our DFT code and VASP differed by 0.01 eV per atom on average in the coupling's effect on the formation energy.", "The hull is built from a list of measured and predicted phases of these elements, in the same method. Most of those were relaxed by a learned potential and then loosely by DFT, which in a few left the potential's cell as it was.", "In our tests the cohesive energies of 22 transition metals missed by 0.4 eV per atom on average, and a compound carries its elements' errors in proportion.", "The states at the Fermi level are averaged over about 0.1 eV.", "A label such as Zn1 counts that element's sites, in the structure's order.", "The formation energy is relative to fcc Sr (ferromagnetic in r²SCAN, unlike the real metal; the moments lower that metal by about 8 meV per Sr atom), fcc Pt and hcp Zn.", "Our list of phases has no other structure of this formula, so none was compared."], "values": {"formation_energy_eV_per_atom": -0.533, "energy_above_hull_meV_per_atom": 45, "cohesive_energy_eV_per_atom": 3.32, "band_gap_eV": 0.0, "states_at_fermi_level_per_eV_per_atom": 0.35, "unenhanced_sommerfeld_coefficient_mJ_per_K2_per_mol_of_atoms": 0.83, "density_g_per_cm3": 10.93, "volume_Å3_per_atom": 16.25, "magnetic_order": "none", "formation_energy_with_spin_orbit_eV_per_atom": -0.514, "band_gap_with_spin_orbit_eV": 0.0, "states_at_fermi_level_with_spin_orbit_per_eV_per_atom": 0.36, "dimensions_of_bonding": 3, "is_polar": false, "nearest_neighbours_Å": {"Pt–Zn": 2.59, "Zn–Zn": 2.66, "Sr–Zn": 3.06}, "neighbours": {"Sr": "12 Zn (4 at 3.06 and 8 at 3.40 Å) and 8 Pt at 3.39 Å", "Pt": "8 Zn (4 at 2.59 and 4 at 2.73 Å), 2 Pt at 2.74 Å and 2 Sr at 3.39 Å [icosahedron]", "Zn1": "5 Zn (1 at 2.66, 2 at 2.73 and 2 at 2.94 Å), 4 Pt at 2.73 Å and 1 Sr at 3.06 Å", "Zn2": "4 Pt at 2.59 Å, 6 Zn (2 at 2.73, 2 at 2.84 and 2 at 2.94 Å) and 2 Sr at 3.40 Å [distorted icosahedron]"}, "lowest_mixture_of_other_formulas": [{"formula": "SrPt2Zn4", "space_group": "P4_2/mnm", "share_of_atoms": 0.538, "formation_energy_eV_per_atom": -0.633, "structure_is_by_analogy": true}, {"formula": "PtZn2", "space_group": "Cmcm", "share_of_atoms": 0.462, "formation_energy_eV_per_atom": -0.512, "structure_is_from": "Alexandria"}], "energy_above_that_mixture_meV_per_atom": 45}, "structure": {"cell": {"a": 8.779, "c": 5.483}, "sites": [["Sr", "2a", 0, 0, 0], ["Pt", "8f", 0.25, 0.25, 0.25], ["Zn", "8i", 0.3487, 0, 0], ["Zn", "8j", 0.2712, 0.5, 0]], "relaxed_in": "r²SCAN", "before_relaxation": {"source": "a calculated one from the Alexandria database", "space_group": "I4/mmm", "cell": {"a": 8.891, "c": 5.53}, "sites": [["Sr", "2a", 0, 0, 0], ["Pt", "8f", 0.25, 0.25, 0.25], ["Zn", "8i", 0.348, 0, 0], ["Zn", "8j", 0.2747, 0.5, 0]]}}, "notes_on_the_results": {"notes": ["The relaxed crystal is itself among the listed phases, one from Alexandria.", "No lower state came from starting with parallel or opposed spins."]}, "run_times": {"relaxation_and_ground_state": ["The learned potential PET-MAD, first guess at the structure, which DFT may not use (13 atoms): 15 s on 4 vCPUs (AMD EPYC).", "Our DFT code, r²SCAN single point, 8 runs (13 atoms): from 13 s (160 k-points, light settings) to 26 s (160 k-points, spin-polarised, light settings) on 4 vCPUs (AMD EPYC), summing to 2.6 min.", "Our DFT code, r²SCAN single point, 4 runs (spin-polarised, light settings): from 10 s (13 atoms, 160 k-points) to 29 s (26 atoms, 96 k-points) on 16 vCPUs (AMD EPYC), summing to 67 s.", "Our DFT code, r²SCAN relaxation, 2 runs (13 atoms, 5 steps): 10 s (180 k-points) and 13 s (384 k-points) on 16 vCPUs (AMD EPYC).", "Our DFT code, r²SCAN single point with band energies (13 atoms, 256 k-points, bands at 139 k-points): 14 s on 16 vCPUs (AMD EPYC).", "Our DFT code, r²SCAN single point with density of states (13 atoms, 6×6×6 k-mesh, 12×12×12 k-mesh for the density of states): 12 s on 16 vCPUs (AMD EPYC).", "Our DFT code, r²SCAN+SOC single point with density of states (13 atoms, 6×6×6 k-mesh, 12×12×12 k-mesh for the density of states): 44 s on 16 vCPUs (AMD EPYC).", "Together these used 54 vCPU-minutes."]}}